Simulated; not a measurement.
{"material": "FeGe on GaP(001)", "family": "semiconductors under one contact", "design": {"semiconductor": "GaP", "face": "(001)", "contact": "FeGe"}, "method": "Our DFT code. The contact is strained by up to 7% to fit the semiconductor's face, in up to eight orientations. For each, the learned potential PET-MAD searches where the two crystals end and how their outer atoms lie. Cells are ranked by its interface energy plus its energy for straining 1 nm of the contact. The lowest four, of those within 0.4 J/m² of the lowest, are relaxed in r²SCAN with PAW at 480 eV. Each alternates semiconductor and contact, with no vacuum and two interfaces, which are searched separately. Unless the face is polar, its barrier is the mean of the two. The electrostatic potential in the semiconductor's middle places the bulk's HSE06 band edges against r²SCAN's Fermi level, and the result is the mean over the cells. A cell's k-mesh is shifted to leave out the zone's centre and its other high-symmetry points, so that r²SCAN's narrow gap holds the Fermi level back less. VASP supplied the edges' small steps from the k-mesh to the true extrema, and the valence edge's rise by spin–orbit coupling.", "check_against_measurements": {"summary": "The calculated electron barriers were compared with 84 published values, for cleanly laid metals and a few silicides on 16 semiconductors, and their difference between two semiconductors under one contact was 0.42 eV off (root mean square), or 0.38 eV without two partly finished cases. Diamond, SiC, GaN and ZnO were then set aside, as their barriers had been 0.6 to 1.2 eV off in separate checks of changing the contact, and on the other eleven it was 0.30 eV off, against 0.58 eV for predicting none, with barriers that were 0.16 eV too low on average, and nearly 0.4 eV on ZnS, ZnTe and CdTe. The difference between two contacts on one III–V crystal was worse than predicting none, and so was that between two nitrides or other such compounds on Si or Ge. On Ge, counting a later comparison, six of the seven contacts that were calculated under 0.35 eV measure 0.49 to 0.60. The ordered alloys, InAs, GaSb, AlSb, AlP, BP, BAs, BeTe, CdSe, the polar faces of CdS, compound contacts on any of these but Si and Ge, hole barriers, interface energies and the effect of changing the face are unchecked.", "properties": {"electron barrier": {"bar": "missed, with an error in a change of 0.42 eV, against a bar of 0.40 and 1.50 for predicting no change, once two partly finished cases are counted", "least_change_taken_as_resolved": "0.45 eV"}}, "failed": {"a barrier's change between two contacts on one III–V crystal": "an error in a change of 0.22 eV, against a bar of 0.40 and 0.17 for predicting no change", "a barrier's change between two nitrides or other such compounds on Si or Ge": "an error in a change of 0.36 eV, against a bar of 0.40 and 0.26 for predicting no change"}}, "no_result": "3 of its 3 cells gave no result, as their electrons didn't reach self-consistency, their distances or energies were impossible, or their runs were lost.", "run_times": ["structure search with the learned potential PET-MAD, 4 runs (186 to 278 atoms): 1,191 to 1,571 s each on 16 vCPUs (AMD EPYC)."]}